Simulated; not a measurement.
{"formula": "BaLaCu2O5", "space_group": "P4/mmm", "property": "band gap", "method": {"name": "HSE06, without phonons or spin–orbit coupling", "program": "dft", "known_error": "In our tests on nine magnetic oxides of copper, HSE06's gap was always wider than the measured one, by 1.4 eV on average."}, "notes": ["Whether the gap is direct is judged in the zone of the magnetic cell, which is twice as large as the crystal's primitive cell and folds its bands.", "HSE06 can hold up moments and open a false gap in a compound of more than divalent copper that is really a metal.", "The remaining notes are on the crystal's structure and ground state.", "Without a U, r²SCAN can turn an insulating oxide or halide with moments into a metal.", "r²SCAN can give a metal moments that are too large, or that the real one lacks, and can choose the wrong order."], "values": {"band_gap_eV": 1.07, "gap_type": "indirect", "least_direct_gap_eV": 1.57, "sizes_of_the_largest_moments_within_atomic_spheres_μB": {"Cu": 0.8, "O": 0.39}}, "structure": {"cell": {"a": 3.928, "c": 7.685}, "sites": [["Ba", "1a", 0, 0, 0], ["La", "1b", 0, 0, 0.5], ["Cu", "2h", 0.5, 0.5, 0.2573], ["O", "1c", 0.5, 0.5, 0], ["O", "4i", 0, 0.5, 0.2966]], "relaxed_in": "r²SCAN", "starting_structure": "a calculated one from the Alexandria database"}, "ground_state": {"method": "r²SCAN", "program": "dft", "energy_above_hull_meV_per_atom": 20, "band_gap_eV": 0.0, "magnetic_order": "antiferromagnetic"}, "notes_on_the_results": {"notes": ["The structure was relaxed as a metal's, since r²SCAN leaves it no gap."]}, "run_times": {"this_property": ["HSE06 single point with band energies, 2 runs (18 atoms, 75 k-points, spin-polarised): 52 s (bands at 6 k-points) and 61 s (bands at 5 k-points) on 16 vCPUs (AMD EPYC)."]}}